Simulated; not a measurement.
{"formula": "InGa3P4", "space_group": "P-43m", "property": "point defect", "of": {"defect": "Ga on In's site"}, "method": {"name": "r²SCAN supercell at one k-point, searched from several starting structures in PBEsol, corrected for its size, and set against HSE06's band edges", "program": "VASP 6.6.1, with our DFT code for the band edges and the permittivity, and pydefect 0.10.1 for the correction", "known_error": "This sort of defect wasn't checked systematically, but donors' levels deeper than 0.1 eV were 0.4 eV from measured ones on average, and anion vacancies' 0.6 eV; formation energies were 0.5 eV off for Schottky and Frenkel pairs, nearly all in halides, and a like calculation of neutral oxygen vacancies was 0.8 eV off."}, "notes": ["An electron that might trap itself beside it wasn't sought. Only the nearest neighbours are listed, so longer bonds may be left out.", "The remaining notes are on the crystal's structure and ground state.", "The gap in r²SCAN is typically 20 to 30% too narrow, by our tests."], "caution": "Some of these results are doubtful; see the notes after them.", "values": {"host_band_gap_eV": 2.04, "stable_charges": [0], "transition_levels": [], "formation_energy_with_fermi_level_at_valence_band_top_eV": {"0": -0.18}, "formation_energy_with_fermi_level_in_mid_gap_eV": -0.18, "growth_for_these_energies": {"favours_the_defect": "most", "chemical_potentials_from_elements_at_0_K_eV": {"Ga": -1.05, "In": -0.76}, "in_equilibrium_with": ["the phases into which the crystal would decompose, in its place", "solid GaP from the Materials Project"]}}, "structure": {"cell": {"a": 5.566}, "sites": [["In", "1a", 0, 0, 0], ["Ga", "3c", 0, 0.5, 0.5], ["P", "4e", 0.2602, 0.2602, 0.2602]], "relaxed_in": "r²SCAN", "starting_structure": "an ordered model of a disordered alloy, made by putting other elements into a structure from the Materials Project or the Crystallography Open Database and relaxing it with the learned potential PET-OMat"}, "ground_state": {"method": "r²SCAN", "program": "our DFT code", "energy_above_hull_meV_per_atom": 25, "magnetic_order": "none"}, "repeats": [{"of": "the study of a defect", "report": ["With r²SCAN, our DFT code recomputed the charge states that are stable or nearly so, on VASP's structures, with its own PAW files and elemental energies. The conditions of growth, the permittivity and HSE06's shift of the band edges weren't recomputed. Our DFT code's orbitals weren't examined, so VASP's runs decide which states count, and which of them move with a band edge. VASP's values are in brackets. Counting from the valence-band top, it has no level in the gap. The defect's formation energy in mid-gap is −0.18 eV (−0.18 eV).", "VASP finds no donor level, and the states that our DFT code repeated give none. VASP finds no acceptor level, and the states that our DFT code repeated give none."], "run_times": {"this_calculation": ["Our DFT code, r²SCAN single point, 2 runs (48 atoms, 1 k-point): 13 to 14 s each on 4 vCPUs (AMD EPYC).", "Our DFT code, r²SCAN single point with band energies (8 atoms, 108 k-points, bands at 26 k-points): 8 s on 4 vCPUs (AMD EPYC).", "Together these used 2.3 vCPU-minutes."]}}], "notes_on_the_results": {"notes": ["Its formation energy is below zero at every Fermi level, so either the crystal takes up this defect in bulk, or a competing phase that would limit it isn't listed.", "Charges from +2 to −2 were calculated, in a supercell of 48 atoms whose images lie 9.6 Å apart. There, at one mean-value k-point, away from Γ, VASP relaxed 15 defect structures with PBEsol, and then, with r²SCAN, the best at each charge that the defect held. A relaxation stops, often at its first step in the second functional, once it is predicted to gain under 4 meV more in the first or 8 meV in the second, and that gain is counted. One that runs out of steps may have up to 50 meV left. The size correction (after Kumagai and Oba) uses a static permittivity of 11.9.", "Aligned by the mean electrostatic potential, HSE06's valence-band top lies 0.25 eV below r²SCAN's, and its conduction-band bottom 0.20 eV above r²SCAN's, whose gap is 1.59 eV with the supercell's settings. Unless it is said below, a deep level stays put while those edges move, so its depth changes by that edge's shift.", "The defect is neutral at every Fermi level, with no level in the gap.", "At a charge of 0, it has 4 P at 2.36 Å, where In had 4 P at 2.51 Å.", "These energies put the crystal 25 meV per atom above its competing phases of other formulas, which is within the functional's error, so it is taken as level with them, which narrows the chemical potentials' range or fixes them.", "With the Fermi level at the valence-band top, the formation energy is 1.67 eV at a charge of +2. By these runs that charge is never stable, and in a larger cell the defect may not keep it."]}, "run_times": {"this_property": ["Our DFT code, r²SCAN single point (8 atoms, 54 k-points): 6 s on 4 vCPUs (AMD EPYC).", "Our DFT code, HSE06 single point with band energies (8 atoms, 54 k-points, bands at 1 k-point): 13 s on 16 vCPUs (AMD EPYC).", "Our DFT code, r²SCAN single point with band energies (8 atoms, 108 k-points, bands at 4 k-points): 6 s on 4 vCPUs (AMD EPYC).", "Our DFT code, r²SCAN DFPT Γ-point phonons, permittivity and Born charges with their ground state (8 atoms, 5×5×5 k-mesh, 7×7×7 k-mesh for the density and further k-points of its own for the field's response): 20 s on 16 vCPUs (AMD EPYC).", "pydefect, finite-size charge corrections, 14 runs: 2 s each on 4 vCPUs, summing to 28 s.", "Its runs, timed or not, include those on the perfect crystal, and any on an element, but not those behind its hull of competing phases."]}}